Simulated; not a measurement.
{"formula": "La3Ag2Sn", "space_group": "Cmmm", "property": "relaxed structure and formation energy", "method": {"name": "r²SCAN", "program": "dft", "known_error": "On alloys and other crystals with few anions or none in our tests, it missed measured formation enthalpies by 0.05 eV per atom and volumes by 1.5% on average. Its competing phases and elements may have used any of our builds. Put on one zero, their energies agreed within 0.13 meV per atom in nine of ten, but about one magnetic run in fifty ended in another state."}, "notes": ["The values with spin–orbit coupling rest on a further run, with no atom moved and the spins started along c. All the others leave it out.", "The hull is built from a list of measured and predicted phases of these elements, in the same method. Most of those were relaxed by a learned potential and then loosely by DFT, which in a few left the potential's cell as it was.", "In our tests the cohesive energies of 22 transition metals missed by 0.4 eV per atom on average, and a compound carries its elements' errors in proportion.", "The states at the Fermi level are averaged over about 0.1 eV.", "A label such as La1 counts that element's sites, in the structure's order.", "The formation energy is relative to double hcp La, fcc Ag and grey Sn.", "Our list of phases has no other structure of this formula, so none was compared.", "r²SCAN puts grey tin, the reference for Sn, about 0.1 eV per atom too far below white tin, the metal (against the real difference in Mehl et al., arXiv:2010.07168). So a metal's formation energy can be about 0.1 eV too high for each Sn atom, as our fit to measured intermetallics also finds, with a wide scatter. That changes its energy above the hull only where elemental Sn is a competing phase."], "caution": "Some of these results are doubtful; see the notes after them.", "values": {"formation_energy_eV_per_atom": -0.46, "energy_above_hull_meV_per_atom": 72, "cohesive_energy_eV_per_atom": 3.93, "band_gap_eV": 0.0, "states_at_fermi_level_per_eV_per_atom": 0.82, "unenhanced_sommerfeld_coefficient_mJ_per_K2_per_mol_of_atoms": 1.94, "density_g_per_cm3": 7.18, "volume_Å3_per_atom": 28.97, "magnetic_order": "ferromagnetic", "kind_of_order_is_decided_in_this_method": false, "net_moment_μB_per_formula_unit": 0.78, "formation_energy_with_spin_orbit_eV_per_atom": -0.462, "band_gap_with_spin_orbit_eV": 0.0, "states_at_fermi_level_with_spin_orbit_per_eV_per_atom": 0.83, "dimensions_of_bonding": 3, "is_polar": false, "nearest_neighbours_Å": {"La–Ag": 3.3, "La–Sn": 3.35}, "neighbours": {"La1": "4 Sn at 3.35 Å, 4 Ag at 3.42 Å and 4 La at 3.75 Å", "La2": "6 Ag (2 at 3.30 and 4 at 3.35 Å), 2 Sn at 3.37 Å and 4 La (2 at 3.74 and 2 at 3.75 Å)", "Ag": "8 La (2 at 3.30, 4 at 3.35 and 2 at 3.42 Å) and 2 Ag at 3.65 Å", "Sn": "8 La (4 at 3.35 and 4 at 3.37 Å)"}, "shortest_distances_of_other_pairs_Å": {"Ag–Sn": 3.8}, "lowest_mixture_of_other_formulas": [{"formula": "LaAg", "space_group": "Pnma", "share_of_atoms": 0.444, "formation_energy_eV_per_atom": -0.268, "structure_is_by_analogy": true}, {"formula": "La4Sn3", "space_group": "I-43d", "share_of_atoms": 0.389, "formation_energy_eV_per_atom": -0.931, "structure_is_by_analogy": true}, {"formula": "LaAg2", "space_group": "Imma", "share_of_atoms": 0.167, "formation_energy_eV_per_atom": -0.3, "structure_is_from": "the Materials Project"}], "energy_above_that_mixture_meV_per_atom": 72}, "structure": {"cell": {"a": 5.294, "b": 15.944, "c": 4.119}, "sites": [["La", "2a", 0, 0, 0], ["La", "4i", 0, 0.333, 0], ["Ag", "4j", 0, 0.1713, 0.5], ["Sn", "2c", 0.5, 0, 0.5]], "relaxed_in": "r²SCAN", "before_relaxation": {"source": "a calculated one from the Alexandria database", "space_group": "Cmmm", "cell": {"a": 5.299, "b": 15.887, "c": 4.132}, "sites": [["La", "2a", 0, 0, 0], ["La", "4i", 0, 0.3327, 0], ["Ag", "4j", 0, 0.1672, 0.5], ["Sn", "2c", 0.5, 0, 0.5]]}}, "notes_on_the_results": {"notes": ["DFT reaches this structure both by itself and after a learned potential has taken the relaxation's first steps. No distortion of lower symmetry was looked for, except any that an order of spins or orbitals brings, so the crystal may be unstable against one.", "The magnetic order is undecided, since the lowest states are too close to rank with confidence. DFT often gives a metal weak moments that the real one lacks, so this one's may not be real."]}, "run_times": {"relaxation_and_ground_state": ["The learned potential PET-MAD, first guess at the structure, which DFT may not use (6 atoms): 12 s on 4 vCPUs (Intel Xeon).", "r²SCAN single point, 7 runs (6 atoms): from 10 s (48 k-points, spin-polarised) to 47 s (480 k-points, spin-polarised) on 4 vCPUs (AMD EPYC), summing to 2.4 min.", "r²SCAN single point, 6 runs (12 atoms, spin-polarised): from 9 s (128 k-points, light settings) to 32 s (144 k-points, light settings) on 16 vCPUs (AMD EPYC), summing to 2.0 min.", "r²SCAN relaxation, 4 runs (spin-polarised): from 11 s (6 atoms, 240 k-points, 2 steps) to 57 s (12 atoms, 240 k-points, 5 steps) on 16 vCPUs (AMD EPYC), summing to 2.0 min.", "r²SCAN relaxation (6 atoms, 80 k-points, spin-polarised, 4 steps): 17 s on 4 vCPUs (AMD EPYC).", "r²SCAN single point with band energies (6 atoms, 480 k-points, bands at 220 k-points, spin-polarised): 22 s on 16 vCPUs (AMD EPYC).", "r²SCAN single point with density of states (6 atoms, 140 k-points, 1,120-point k-mesh for the density of states, spin-polarised): 11 s on 16 vCPUs (AMD EPYC).", "r²SCAN+SOC single point with density of states (6 atoms, 140 k-points, 1,120-point k-mesh for the density of states): 47 s on 16 vCPUs (AMD EPYC).", "Together these used 97 vCPU-minutes."]}}